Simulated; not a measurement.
{"formula": "TlCuSnTe3", "space_group": "P2_1/m", "property": "relaxed structure and formation energy", "method": {"name": "r²SCAN+rVV10", "program": "our DFT code"}, "notes": ["A learned potential took the relaxation's first steps, and DFT finished it. No distortion of lower symmetry was looked for, except any that an order of spins or orbitals brings, so the crystal may be unstable against one.", "The values with spin–orbit coupling rest on a further run, with no atom moved. All the others leave it out. In our tests on six compounds, our DFT code and VASP differed by 0.01 eV per atom on average in the coupling's effect on the formation energy.", "The hull is built from a list of measured and predicted phases of these elements, in the same method. Most of those were relaxed by a learned potential and then loosely by DFT, which in a few left the potential's cell as it was.", "In our tests the cohesive energies of 22 transition metals missed by 0.4 eV per atom on average, and a compound carries its elements' errors in proportion.", "Without spin–orbit coupling, which lowers free atoms of Tl, Pb, Bi and Po, the cohesive energy is too high.", "The states at the Fermi level are averaged over about 0.1 eV.", "A label such as Te1 counts that element's sites, in the structure's order.", "The formation energy is relative to hcp Tl, fcc Cu, grey Sn and trigonal Te.", "Our list of phases has no other structure of this formula, so none was compared."], "structure": {"cell": {"a": 9.502, "b": 4.191, "c": 9.541, "beta": 106.87}, "sites": [["Tl", "2e", 0.2256, 0.25, 0.1897], ["Cu", "2e", 0.5619, 0.25, 0.0648], ["Sn", "2e", 0.1453, 0.25, 0.6712], ["Te", "2e", 0.4706, 0.25, 0.782], ["Te", "2e", 0.8239, 0.25, 0.5451], ["Te", "2e", 0.8532, 0.25, 0.1093]], "relaxed_in": "r²SCAN+rVV10", "before_relaxation": {"source": "a calculated one from the Alexandria database", "space_group": "P2_1/m", "cell": {"a": 9.715, "b": 4.253, "c": 9.78, "beta": 107.75}, "sites": [["Tl", "2e", 0.2195, 0.25, 0.1873], ["Cu", "2e", 0.5619, 0.25, 0.0661], ["Sn", "2e", 0.1488, 0.25, 0.6691], ["Te", "2e", 0.4742, 0.25, 0.7864], ["Te", "2e", 0.8283, 0.25, 0.5464], ["Te", "2e", 0.8477, 0.25, 0.1119]]}}, "values": {"formation_energy_eV_per_atom": -0.207, "energy_above_hull_meV_per_atom": 35, "cohesive_energy_eV_per_atom": 3.12, "band_gap_eV": 0.0, "states_at_fermi_level_per_eV_per_atom": 0.39, "unenhanced_sommerfeld_coefficient_mJ_per_K2_per_mol_of_atoms": 0.91, "density_g_per_cm3": 7.03, "volume_Å3_per_atom": 30.3, "magnetic_order": "none", "formation_energy_with_spin_orbit_eV_per_atom": -0.186, "band_gap_with_spin_orbit_eV": 0.0, "states_at_fermi_level_with_spin_orbit_per_eV_per_atom": 0.4, "dimensions_of_bonding": 3, "is_polar": false, "nearest_neighbours_Å": {"Cu–Cu": 2.54, "Cu–Te": 2.58, "Sn–Te": 2.94, "Tl–Te": 3.4}, "neighbours": {"Tl": "7 Te at 3.40 to 3.51 Å", "Cu": "2 Cu at 2.54 Å and 4 Te (1 at 2.58, 2 at 2.62 and 1 at 2.68 Å) [CuTe₄, with angles of 101, 106 and 122°]", "Sn": "6 Te (1 at 2.94, 3 at 2.96 and 2 at 3.01 Å) [SnTe₆ octahedron, angles 87 to 95°]", "Te1": "3 Cu (1 at 2.58 and 2 at 2.62 Å), 1 Sn at 2.96 Å and 2 Tl at 3.51 Å", "Te2": "3 Sn (1 at 2.94 and 2 at 3.01 Å) and 2 Tl at 3.42 Å", "Te3": "1 Cu at 2.68 Å, 2 Sn at 2.96 Å and 3 Tl (1 at 3.40 and 2 at 3.44 Å)"}, "shortest_distances_of_other_pairs_Å": {"Tl–Cu": 3.72, "Cu–Sn": 3.8}, "lowest_mixture_of_other_formulas": [{"formula": "Tl2SnTe3", "space_group": "Pnma", "share_of_atoms": 0.486, "formation_energy_eV_per_atom": -0.316, "structure_is_from": "the Materials Project"}, {"formula": "Cu5Sn2Te7", "space_group": "C2", "share_of_atoms": 0.467, "formation_energy_eV_per_atom": -0.16, "structure_is_from": "the Materials Project"}, {"formula": "TlSn4Te5", "space_group": "R-3m", "share_of_atoms": 0.048, "formation_energy_eV_per_atom": -0.299, "structure_is_from": "OQMD"}], "energy_above_that_mixture_meV_per_atom": 35}, "notes_on_the_results": {"notes": ["Through its 7 Te, Tl shares faces with 2 Tl, edges with 2 Tl, 3 Cu and 4 Sn, and corners with 3 Cu and 6 Sn. Through its 4 Te, Cu shares edges with 3 Tl, 2 Cu and 2 Sn, and corners with 3 Tl, 2 Cu (Cu–Te–Cu 106°) and 1 Sn. Through its 6 Te, Sn shares edges with 4 Tl, 2 Cu and 4 Sn, and corners with 6 Tl and 1 Cu.", "No lower state came from starting with parallel spins."], "on_the_method": {"known_error": "On compounds with a large volume per atom in our tests, it missed measured formation enthalpies by 0.06 eV per atom and volumes by 1.7% on average. Its competing phases and elements may have used any of our builds. Put on one zero, their energies agreed within 0.13 meV per atom in nine of ten, but about one magnetic run in fifty ended in another state."}}, "run_times": {"relaxation_and_ground_state": ["The learned potential PET-MAD, first guess at the structure, which DFT may not use (12 atoms): 10 s on 4 vCPUs (Intel Xeon).", "Our DFT code, r²SCAN+rVV10 single point (12 atoms, 24 k-points, spin-polarised): 30 s on 4 vCPUs (Intel Xeon).", "Our DFT code, r²SCAN+rVV10 single point, 3 runs (12 atoms, 90 k-points, light settings): from 6 s to 13 s (spin-polarised) on 16 vCPUs (Intel Xeon), summing to 29 s.", "Our DFT code, r²SCAN+rVV10 relaxation, 2 runs (12 atoms): 26 s (100 k-points, 9 steps) and 43 s (280 k-points, 5 steps) on 16 vCPUs (Intel Xeon).", "Our DFT code, r²SCAN+rVV10 single point with band energies (12 atoms, 120 k-points, bands at 186 k-points): 24 s on 16 vCPUs (Intel Xeon).", "Our DFT code, r²SCAN+rVV10 single point with density of states (12 atoms, 48 k-points, 384-point k-mesh for the density of states): 11 s on 16 vCPUs (Intel Xeon).", "Our DFT code, r²SCAN+rVV10+SOC single point with density of states (12 atoms, 48 k-points, 384-point k-mesh for the density of states): 69 s on 16 vCPUs (Intel Xeon).", "Together these used 57 vCPU-minutes."]}}